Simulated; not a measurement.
{"material": "amorphous SiO₂/largely crystalline HfO₂ with an oxide layer of 75% Eu and 25% Ga", "family": "dipole layers between amorphous silica and largely crystalline hafnia", "design": {"dopant": "Ga", "codopant": "Eu", "share": 75}, "added_cations_1e14_per_cm2": {"Eu": 5.44, "Ga": 1.81}, "method": "Learned potentials made this structure. NEP89 quenched the two films, and PET-MAD relaxed them, and then, with every mass set to 25 u, melted the middle of the stack at 5000 K, held it at 3200 K for 4.5 ps, cooled it to 1400 K in 9 ps and then to 100 K, and relaxed it. r²SCAN in VASP at 420 eV (PAW, Γ point, dipole correction) then relaxed it for up to 12 steps, towards 0.12 eV/Å. Atoms tagged 0 stayed where the potentials put them, and those tagged 2 moved as one body. A threshold shift is the vacuum step of a blank, which is the same stack with a layer of HfO₂, less this stack's. The learned potential is poor for open 4f shells, so it melted Y in place of Eu, and only the DFT relaxation tells the two apart. There Eu is trivalent, with its 4f electrons held in the core, so their levels are left out of the gap. Our DFT code has no PAW file of Eu, Gd or Yb with 4f in the core, so VASP calculated these cells. The undoped ones are our DFT code's.", "check_against_measurements": "This method missed its check: for six elements, differences between mean shifts were 0.32 V off, where 0.25 was allowed and predicting no change gives 0.44. That supports a large change's direction, and not its size. The other quantities are unchecked. No measured shift was compared for Eu. No measured shift was compared for Ga.", "limits": "There is no silicon channel, gate metal or fixed charge, and the layer was put at the interface by hand. The potentials have no explicit long-range electrostatics. PET-MAD's energies favour large dipoles more than r²SCAN's do, so it probably exaggerates differences between layers. The slab's free faces can set its gap. The melt's height is fixed by an assumed volume for each oxide, which the added thickness mostly repeats.", "note": "This is one small glass. Its step scatters from glass to glass by 0.6 to 1.2 V, depending on the layer, so only the mean of many is a prediction. A state's shares are of its weight inside VASP's PAW spheres, and another division would give other shares.", "zero_of_the_shifts": "The blank only adds HfO₂ to HfO₂, which should shift nothing, yet its vacuum step lies 0.26 ± 0.05 V from that of the stack with no layer, for an unknown cause. So the zero of these shifts is unsure by about that much, and those from the blank were mostly more negative than the measured ones.", "threshold_shift_of_all_cells_V": {"mean": -0.338, "standard_error": 0.074, "cells": 128, "mean_from_the_stack_with_no_layer": -0.073}, "r2SCAN": {"vacuum_step_hafnia_less_silica_eV": -0.832, "slab_gap_eV": 4.025, "highest_filled_state_shares": {"O": 0.88, "Si": 0.0, "Hf": 0.04, "Eu": 0.08, "Ga": 0.0}, "lowest_empty_state_shares": {"O": 0.18, "Si": 0.01, "Hf": 0.72, "Eu": 0.08, "Ga": 0.02}, "threshold_shift_V": -0.76, "largest_force_left_eV_per_angstrom": 0.116, "dopants": {"Eu": {"effective_coordination_number": 4.99, "oxygen_bond_angstrom": 2.292, "share_of_its_oxygens_on_Si": 0.19, "share_of_its_oxygens_on_Hf": 0.62}, "Ga": {"effective_coordination_number": 4.39, "oxygen_bond_angstrom": 1.893, "share_of_its_oxygens_on_Si": 0.25, "share_of_its_oxygens_on_Hf": 0.5}}, "Si_O_Si_bridges": 46, "oxygens_on_one_Si": 4, "O_O_bonds": 0}, "structure_from_the_learned_potentials": {"cell_angstrom": [10.5, 10.5, 29.0], "elements": "O O O Si O O Si O O Si Si Si O O Si Si O Si O Si O Si Si Si O O Si O Si O O O Si Si O O Si O O Si O O Si O O O O O O O O O O Si O Si Si O O Si O O O O O O O O Si O O O O O O O Hf Hf Hf Hf Hf Hf O Hf O Hf O O O O Hf O Hf O O O Hf O O Hf O O O O O O Hf Hf O O O O Hf Hf O O O O O O O O O O Hf O O O O O Hf Hf Hf Hf O Hf O Hf O O O O O Hf Eu O O Eu O O O Ga O O Eu Eu Ga Eu Eu O O O O O", "tags": "10010000100000111011110111110010001010000100001011110011000110000111010121122221211111121222112222112211111121212121211121222121221122221212122111111111111111111111", "positions_angstrom": [[3.049, 2.02, 12.297], [1.394, 6.51, 7.509], [8.62, 4.161, 5.252], [0.68, 6.563, 11.134], [8.257, 10.079, 8.792], [5.277, 7.773, 5.724], [3.845, 8.242, 6.292], [9.301, 0.424, 6.69], [5.031, 8.097, 10.413], [4.896, 7.31, 9.002], [1.675, 0.043, 8.877], [8.517, 4.153, 8.38], [9.757, 8.275, 7.423], [2.667, 0.768, 7.84], [8.482, 10.043, 10.375], [7.162, 2.353, 11.108], [5.894, 2.169, 12.168], [6.628, 7.547, 6.578], [4.136, 5.832, 9.456], [1.854, 2.092, 11.108], [4.285, 1.946, 10.104], [7.717, 7.923, 12.182], [4.367, 3.67, 6.294], [4.811, 8.139, 12.076], [9.968, 9.914, 11.034], [10.114, 5.433, 11.659], [8.563, 5.083, 11.295], [0.752, 7.85, 12.137], [2.022, 5.938, 6.127], [6.277, 7.185, 8.144], [7.803, 8.615, 10.728], [3.202, 4.806, 6.16], [3.911, 0.792, 6.83], [8.727, 9.536, 7.341], [6.565, 2.703, 9.621], [3.847, 7.892, 7.896], [10.36, 9.168, 12.446], [3.892, 2.138, 5.872], [4.679, 3.568, 7.884], [0.535, 7.675, 8.23], [0.061, 2.708, 6.421], [8.059, 3.58, 11.722], [7.195, 4.681, 5.922], [7.486, 8.92, 6.51], [1.434, 8.998, 8.474], [0.747, 5.16, 5.41], [9.747, 4.784, 16.008], [3.81, 9.864, 6.049], [0.146, 7.081, 9.69], [7.842, 0.878, 11.064], [3.891, 9.355, 12.513], [6.448, 9.554, 15.945], [7.202, 4.192, 7.46], [10.064, 4.243, 6.071], [7.724, 6.298, 12.025], [3.231, 4.901, 10.499], [5.148, 2.332, 8.812], [7.341, 6.294, 5.861], [0.371, 0.977, 8.676], [4.407, 2.576, 11.614], [2.029, 0.599, 10.376], [2.702, 7.331, 5.537], [9.688, 4.899, 7.523], [8.979, 2.593, 8.496], [5.714, 4.137, 5.444], [2.227, 3.526, 10.248], [4.342, 4.202, 11.495], [8.342, 5.048, 9.701], [9.943, 1.676, 7.545], [6.339, 8.519, 12.809], [5.21, 1.019, 7.826], [4.528, 6.718, 12.73], [9.927, 0.69, 23.748], [2.991, 7.114, 19.27], [0.749, 2.459, 14.853], [1.178, 3.083, 21.732], [2.93, 4.5, 22.214], [1.178, 1.838, 23.32], [8.184, 7.082, 23.323], [9.818, 5.483, 17.925], [6.43, 4.501, 22.213], [8.199, 3.084, 19.641], [9.859, 1.888, 20.007], [8.107, 7.98, 19.442], [9.59, 1.408, 16.843], [3.002, 0.223, 18.403], [4.767, 6.612, 16.981], [8.189, 8.332, 21.741], [8.096, 4.071, 17.901], [1.179, 5.611, 21.933], [9.93, 9.746, 22.226], [1.181, 8.332, 21.74], [1.201, 2.818, 19.583], [6.277, 6.853, 19.405], [9.934, 8.378, 23.703], [2.929, 8.38, 23.696], [8.179, 1.835, 23.318], [2.927, 3.133, 23.688], [7.624, 1.354, 18.833], [6.323, 5.441, 17.63], [9.928, 3.131, 23.694], [4.678, 0.362, 21.929], [10.01, 9.488, 20.059], [8.164, 9.425, 18.092], [6.415, 9.389, 20.052], [2.936, 1.732, 19.799], [4.764, 8.127, 19.675], [2.876, 7.456, 17.097], [4.681, 5.615, 21.925], [1.03, 0.943, 18.473], [6.427, 3.132, 23.684], [2.872, 4.195, 20.081], [2.927, 9.748, 22.222], [6.366, 0.023, 17.608], [2.934, 5.938, 23.742], [2.632, 0.951, 16.396], [8.181, 0.358, 21.934], [9.982, 4.364, 19.784], [1.288, 6.214, 17.091], [2.915, 9.541, 20.152], [2.929, 0.692, 23.744], [8.164, 6.615, 17.83], [1.177, 0.36, 21.935], [4.676, 3.088, 21.73], [6.429, 9.749, 22.222], [3.504, 4.39, 15.15], [6.431, 5.938, 23.741], [10.092, 7.049, 19.353], [8.185, 3.083, 21.732], [8.182, 5.611, 21.93], [9.49, 0.432, 18.654], [4.491, 3.082, 19.59], [4.678, 1.838, 23.314], [4.682, 7.084, 23.32], [9.93, 5.936, 23.746], [9.931, 4.498, 22.218], [0.454, 2.233, 11.879], [1.181, 7.083, 23.324], [6.391, 3.964, 20.108], [6.432, 8.38, 23.694], [4.521, 9.267, 18.006], [4.68, 8.337, 21.738], [6.427, 0.692, 23.742], [1.242, 8.157, 19.653], [4.794, 6.072, 14.76], [4.91, 4.0, 17.886], [4.615, 0.975, 14.502], [8.339, 3.062, 15.799], [3.133, 8.062, 15.245], [0.589, 10.23, 13.445], [8.574, 1.635, 14.004], [10.333, 1.573, 13.478], [1.724, 8.993, 17.862], [1.238, 3.405, 17.569], [2.969, 10.094, 14.27], [1.367, 4.506, 15.603], [0.916, 1.724, 16.614], [4.514, 2.528, 16.073], [6.641, 0.317, 14.304], [2.159, 5.948, 11.117], [6.485, 4.843, 15.712], [8.934, 8.581, 13.071], [4.771, 1.367, 18.166], [6.616, 1.673, 16.195]]}, "structure_after_r2SCAN": {"cell_angstrom": [10.5, 10.5, 29.0], "elements": "O O O Si O O Si O O Si Si Si O O Si Si O Si O Si O Si Si Si O O Si O Si O O O Si Si O O Si O O Si O O Si O O O O O O O O O O Si O Si Si O O Si O O O O O O O O Si O O O O O O O Hf Hf Hf Hf Hf Hf O Hf O Hf O O O O Hf O Hf O O O Hf O O Hf O O O O O O Hf Hf O O O O Hf Hf O O O O O O O O O O Hf O O O O O Hf Hf Hf Hf O Hf O Hf O O O O O Hf Eu O O Eu O O O Ga O O Eu Eu Ga Eu Eu O O O O O", "tags": "10010000100000111011110111110010001010000100001011110011000110000111010121122221211111121222112222112211111121212121211121222121221122221212122111111111111111111111", "positions_angstrom": [[2.973, 2.045, 12.255], [1.394, 6.51, 7.509], [8.62, 4.161, 5.252], [0.631, 6.516, 11.113], [8.257, 10.079, 8.792], [5.277, 7.773, 5.724], [3.845, 8.242, 6.292], [9.301, 0.424, 6.69], [5.05, 8.164, 10.34], [4.896, 7.31, 9.002], [1.675, 0.043, 8.877], [8.517, 4.153, 8.38], [9.757, 8.275, 7.423], [2.667, 0.768, 7.84], [8.413, 9.982, 10.368], [7.121, 2.295, 11.124], [5.84, 2.146, 12.165], [6.628, 7.547, 6.578], [4.127, 5.854, 9.47], [1.821, 2.105, 11.035], [4.266, 1.933, 10.086], [7.628, 7.849, 12.146], [4.367, 3.67, 6.294], [4.729, 8.095, 11.963], [9.9, 9.848, 11.017], [10.07, 5.377, 11.633], [8.517, 5.03, 11.286], [0.653, 7.772, 12.155], [2.022, 5.938, 6.127], [6.277, 7.185, 8.144], [7.755, 8.535, 10.693], [3.202, 4.806, 6.16], [3.911, 0.792, 6.83], [8.727, 9.536, 7.341], [6.558, 2.679, 9.628], [3.847, 7.892, 7.896], [10.254, 9.091, 12.428], [3.892, 2.138, 5.872], [4.679, 3.568, 7.884], [0.535, 7.675, 8.23], [0.061, 2.708, 6.421], [8.026, 3.532, 11.71], [7.195, 4.681, 5.922], [7.486, 8.92, 6.51], [1.434, 8.998, 8.474], [0.747, 5.16, 5.41], [9.553, 4.766, 15.749], [3.81, 9.864, 6.049], [0.122, 7.064, 9.676], [7.734, 0.792, 11.049], [3.772, 9.28, 12.364], [6.23, 9.33, 15.766], [7.202, 4.192, 7.46], [10.064, 4.243, 6.071], [7.664, 6.227, 12.017], [3.226, 4.909, 10.499], [5.148, 2.332, 8.812], [7.341, 6.294, 5.861], [0.371, 0.977, 8.676], [4.36, 2.552, 11.6], [2.034, 0.587, 10.366], [2.702, 7.331, 5.537], [9.688, 4.899, 7.523], [8.979, 2.593, 8.496], [5.714, 4.137, 5.444], [2.221, 3.538, 10.189], [4.326, 4.177, 11.478], [8.306, 5.038, 9.694], [9.943, 1.676, 7.545], [6.238, 8.436, 12.743], [5.21, 1.019, 7.826], [4.446, 6.637, 12.496], [9.744, 0.507, 23.422], [2.809, 6.949, 19.045], [0.558, 2.408, 14.645], [0.995, 2.9, 21.406], [2.747, 4.317, 21.887], [0.995, 1.655, 22.994], [8.001, 6.899, 22.997], [9.67, 5.304, 17.69], [6.247, 4.318, 21.887], [8.041, 2.876, 19.36], [9.687, 1.7, 19.695], [7.965, 7.795, 19.153], [9.415, 1.219, 16.56], [2.814, 0.048, 18.138], [4.652, 6.424, 16.882], [8.006, 8.149, 21.414], [7.986, 3.895, 17.66], [0.996, 5.428, 21.607], [9.748, 9.564, 21.9], [0.998, 8.149, 21.414], [1.011, 2.644, 19.305], [6.137, 6.675, 19.209], [9.751, 8.196, 23.376], [2.746, 8.198, 23.37], [7.996, 1.652, 22.992], [2.744, 2.95, 23.362], [7.459, 1.151, 18.575], [6.167, 5.21, 17.534], [9.745, 2.948, 23.367], [4.496, 0.179, 21.603], [9.836, 9.305, 19.753], [8.019, 9.234, 17.809], [6.2, 9.247, 19.692], [2.727, 1.556, 19.509], [4.601, 7.925, 19.378], [2.766, 7.27, 16.904], [4.498, 5.432, 21.599], [0.853, 0.77, 18.185], [6.244, 2.949, 23.358], [2.689, 4.001, 19.778], [2.744, 9.566, 21.896], [6.189, -0.182, 17.415], [2.751, 5.755, 23.415], [2.472, 0.872, 16.166], [7.998, 0.176, 21.608], [9.8, 4.181, 19.568], [1.149, 6.074, 16.916], [2.723, 9.374, 19.851], [2.746, 0.509, 23.418], [7.985, 6.412, 17.61], [0.994, 0.177, 21.609], [4.494, 2.905, 21.404], [6.246, 9.566, 21.895], [3.387, 4.281, 14.871], [6.248, 5.755, 23.414], [9.92, 6.87, 19.075], [8.002, 2.9, 21.406], [7.999, 5.428, 21.603], [9.317, 0.248, 18.347], [4.297, 2.864, 19.319], [4.495, 1.655, 22.988], [4.499, 6.902, 22.993], [9.747, 5.754, 23.419], [9.748, 4.315, 21.892], [0.374, 2.214, 11.713], [0.998, 6.9, 22.998], [6.225, 3.817, 19.764], [6.249, 8.197, 23.367], [4.28, 9.053, 17.713], [4.497, 8.154, 21.411], [6.244, 0.509, 23.416], [1.058, 7.987, 19.353], [4.73, 5.954, 14.58], [4.689, 3.824, 17.662], [4.488, 0.809, 14.268], [8.165, 2.965, 15.509], [3.043, 7.774, 15.026], [0.483, 10.169, 13.39], [8.439, 1.498, 13.71], [10.209, 1.487, 13.27], [1.565, 8.817, 17.568], [0.953, 3.31, 17.33], [2.816, 9.916, 14.184], [1.206, 4.494, 15.277], [0.728, 1.622, 16.377], [4.393, 2.406, 15.819], [6.541, 0.119, 14.099], [2.108, 5.915, 11.113], [6.322, 4.592, 15.586], [8.82, 8.531, 13.049], [4.611, 1.154, 17.964], [6.491, 1.459, 16.003]]}, "run_times": ["melt and quench of 2 cells with the learned potential PET-MAD, 64 runs (164 atoms): 2,820 to 4,438 s each on 4 vCPUs (AMD EPYC, Intel Xeon).", "r²SCAN relaxation in VASP, 128 runs (164 atoms): 998 to 4,667 s each on 16 vCPUs (AMD EPYC, Intel Xeon).", "HSE06 single point in VASP, 4 runs (164 atoms): 1,735 to 1,908 s each on 16 vCPUs (AMD EPYC, Intel Xeon)."]}